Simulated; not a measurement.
{"formula": "CuZn11Mo12O48", "space_group": "P1", "property": "magnetic ground state among collinear orders", "method": {"name": "r²SCAN", "program": "dft", "known_error": "On insulators without a U in our tests, it told rightly whether a magnet has a net moment or is an antiferromagnet in 124 of 135, missed measured ordered moments by 0.4 μB on average, and gave an order to 9 of 22 that really have none. Its competing phases and elements may have used any of our builds. Put on one zero, their energies agreed within 0.13 meV per atom in nine of ten, but about one magnetic run in fifty ended in another state."}, "notes": ["The moments are spins alone, and a site's is that within a sphere whose radius is about 0.4 of its atom's shortest bond.", "A label such as O7 counts that element's sites, in the structure's order."], "caution": "Some of these results are doubtful; see the notes after them.", "values": {"magnetic_order": "ferromagnetic", "kind_of_order_is_decided_in_this_method": false, "net_moment_μB_per_formula_unit": 1.0, "magnetisation_T": 0.011, "site_moments_μB": {"Cu": 0.69, "O7": 0.06, "O8": 0.06, "O41": 0.04, "O43": 0.06}}, "structure": {"cell": {"a": 9.716, "b": 10.132, "c": 11.878, "alpha": 114.12, "beta": 100.9, "gamma": 94.15}, "sites": [["Cu", "1a", 0.0009, 0.0049, 0.0024], ["Zn", "1a", 0.0486, 0.1795, 0.8462], ["Zn", "1a", 0.0846, 0.3603, 0.4971], ["Zn", "1a", 0.1371, 0.556, 0.3554], ["Zn", "1a", 0.1925, 0.7581, 0.9921], ["Zn", "1a", 0.4363, 0.7785, 0.8462], ["Zn", "1a", 0.4962, 0.9811, 0.4864], ["Zn", "1a", 0.5479, 0.1778, 0.3459], ["Zn", "1a", 0.5864, 0.3599, 0.9956], ["Zn", "1a", 0.6389, 0.5554, 0.8546], ["Zn", "1a", 0.6963, 0.7564, 0.4964], ["Zn", "1a", 0.9365, 0.7801, 0.347], ["Mo", "1a", 0.1958, 0.0262, 0.2893], ["Mo", "1a", 0.2198, 0.8942, 0.6197], ["Mo", "1a", 0.2998, 0.4288, 0.7996], ["Mo", "1a", 0.3373, 0.1073, 0.0418], ["Mo", "1a", 0.4113, 0.6468, 0.2206], ["Mo", "1a", 0.436, 0.5107, 0.5498], ["Mo", "1a", 0.7009, 0.0241, 0.7939], ["Mo", "1a", 0.7186, 0.8908, 0.1189], ["Mo", "1a", 0.7981, 0.4286, 0.3002], ["Mo", "1a", 0.8343, 0.1072, 0.5441], ["Mo", "1a", 0.9151, 0.6459, 0.7217], ["Mo", "1a", 0.9366, 0.5124, 0.0516], ["O", "1a", 0.0034, 0.5155, 0.6258], ["O", "1a", 0.0382, 0.7808, 0.8601], ["O", "1a", 0.0355, 0.625, 0.0078], ["O", "1a", 0.0959, 0.9136, 0.3324], ["O", "1a", 0.1015, 0.7528, 0.4771], ["O", "1a", 0.1267, 0.0231, 0.7091], ["O", "1a", 0.1453, 0.9578, 0.1155], ["O", "1a", 0.155, 0.1227, 0.9846], ["O", "1a", 0.1529, 0.1991, 0.3562], ["O", "1a", 0.1965, 0.3414, 0.8612], ["O", "1a", 0.2403, 0.3464, 0.6336], ["O", "1a", 0.2513, 0.5061, 0.4875], ["O", "1a", 0.2821, 0.6187, 0.8625], ["O", "1a", 0.2812, 0.5563, 0.2623], ["O", "1a", 0.3042, 0.8089, 0.7085], ["O", "1a", 0.3253, 0.7359, 0.1359], ["O", "1a", 0.351, 0.9824, 0.5773], ["O", "1a", 0.3564, 0.9183, 0.9823], ["O", "1a", 0.3802, 0.0304, 0.3515], ["O", "1a", 0.3926, 0.1919, 0.2081], ["O", "1a", 0.4406, 0.1957, 0.9811], ["O", "1a", 0.4821, 0.5855, 0.7223], ["O", "1a", 0.4817, 0.4098, 0.8508], ["O", "1a", 0.4792, 0.3369, 0.4875], ["O", "1a", 0.5029, 0.519, 0.1274], ["O", "1a", 0.5312, 0.7855, 0.3641], ["O", "1a", 0.5359, 0.6208, 0.5041], ["O", "1a", 0.5981, 0.9139, 0.8371], ["O", "1a", 0.5991, 0.7496, 0.9771], ["O", "1a", 0.6274, 0.0217, 0.2097], ["O", "1a", 0.6525, 0.1241, 0.4889], ["O", "1a", 0.6549, 0.1962, 0.8552], ["O", "1a", 0.6542, 0.9519, 0.6211], ["O", "1a", 0.6958, 0.3404, 0.362], ["O", "1a", 0.7379, 0.3458, 0.1342], ["O", "1a", 0.7515, 0.5047, 0.9881], ["O", "1a", 0.7795, 0.6183, 0.3627], ["O", "1a", 0.7849, 0.5573, 0.7657], ["O", "1a", 0.8016, 0.805, 0.2077], ["O", "1a", 0.8298, 0.7376, 0.6386], ["O", "1a", 0.8502, 0.9755, 0.0746], ["O", "1a", 0.8535, 0.918, 0.4804], ["O", "1a", 0.8859, 0.0344, 0.8649], ["O", "1a", 0.8909, 0.1886, 0.7108], ["O", "1a", 0.9388, 0.1961, 0.4847], ["O", "1a", 0.9802, 0.4097, 0.3508], ["O", "1a", 0.9807, 0.5861, 0.2241], ["O", "1a", 0.9829, 0.34, 0.9899]], "relaxed_in": "r²SCAN", "starting_structure": "a calculated one from the Materials Project"}, "ground_state": {"method": "r²SCAN", "program": "dft", "energy_above_hull_meV_per_atom": 2}, "notes_on_the_results": {"notes": ["The magnetic order is undecided, since the lowest states are too close to rank with confidence. One of them has opposed spins and no net moment, and the values are for another. The spins lie 9.7 Å or more apart and hardly couple, so they would be paramagnetic at all but the lowest temperatures.", "This is the lowest state found from nine collinear starts. With the full k-points, and relaxed only where that promised a gain, the best other state, in which the share of Cu–Cu pairs that are opposed is none at 9.72 Å, all at 10.13 Å and none at 11.88 Å, lies within 0.1 meV per Cu of it.", "Without a U, the gap in r²SCAN of a compound with moments on an open d shell can be several times too narrow."]}}